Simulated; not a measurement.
{"title": "On ScF₃(100) at its fivefold site, one Sc atom takes 3 acac in exchange for the surface's halide", "sort": "ligand exchange", "process": "A model of a step in thermal atomic layer etching. Materials and reagents are varied systematically, so this pair needn't be a known or workable etch.", "surface": "ScF₃(100) at its fivefold site. The reacting atom is one of the top Sc atoms, chosen for its low coordination. It starts with 5 F as neighbours, of which no F is terminal.", "notation": "Each energy is that of its equation's right side less the left, so it's negative where energy is released. What isn't in square brackets is a gas. acac is acetylacetonate.", "series": [{"series": "On fluorides and fluorinated surfaces, a metal atom takes 3 acac in exchange for the surface's halide", "what_changes": "the surface", "here": "ScF₃(100) at its fivefold site"}, {"series": "On ScF₃(100) at its fivefold site, one Sc atom takes 3 of an anionic ligand in exchange for the surface's halide", "what_changes": "the ligand", "here": "acac"}, {"series": "On ScF₃(100) at its fivefold site, one Sc atom takes one acac after another", "what_changes": "their number", "here": 3}, {"series": "On fluorides and fluorinated surfaces, a metal atom takes as many acac as its valence", "what_changes": "the surface", "here": "ScF₃(100) at its fivefold site"}], "method": {"slab": "The slab was cut from the crystal, at r²SCAN+rVV10's lattice, as a stoichiometric and nonpolar one whose ending the learned potential PET-MAD chose. Both its sides were relaxed in r²SCAN+rVV10 before its lowest atoms were held. For this record DFT relaxed all but the 35 held atoms of the slab's 120 (Sc₃₀F₉₀), in a periodic cell of 12.72 by 12.72 Å at 90° (1.62 nm²) that is 32.5 Å high.", "dft": "Plane-wave PAW DFT in our DFT code, with a cutoff of 570 eV (around which the plane waves fade out), the Γ point alone, Gaussian smearing of 0.02 eV and a dipole correction. Each gas is one molecule in a box, at the same cutoff. Structures were converged on r²SCAN+rVV10's own forces, to 0.03 eV/Å unless a doubt says otherwise, by our optimiser, in which a learned potential only chooses the next point. Each energy is then a single point with a search for lower electronic states, magnetic ones included. The values in HSE06-D3(BJ), rev-vdW-DF2, RPBE and ωB97M-V are such single points on r²SCAN+rVV10's structures, and not those methods' own minima or saddles. RPBE has no dispersion term, so can put a state that dispersion binds, as it does a large adsorbed molecule, far too high.", "search": "Each changed surface was searched with the potential PET-MAD-S 1.6, learned from r²SCAN without spin, with D3(BJ) added, in 432 to 816 relaxations from random starts, short hot dynamics, ligands placed anew and hops of anions. Only forms in which every ligand is whole and bonded to the reacting atom, and no other metal atom has moved by over 1.6 Å, were counted. Those counts include a deeper search, from new starts and with more moves of anions, for the surface with 2 acac on its Sc atom and 2 F fewer, the surface with 3 acac on its Sc atom and 3 F fewer and the surface without its Sc atom and 3 F. The vacancy was also searched without the limit on moves. More starts were then made from these states' forms and their relatives' (with other ligands, or more or fewer, on this slab or a like one), and most were first relaxed and ranked with a second learned potential. Such a start led DFT to the given form of [the surface with 2 acac on its Sc atom and 2 F fewer], [the surface without its Sc atom and 3 F] and [the surface without its Sc atom and 3 F, with its other metal atoms free to change sites]. This record's counts and times leave out that ranking, and the starts that weren't kept. Molecules' shapes and spins were searched with the learned potential OrbMol-v2. DFT relaxed the lowest one or few of each, and its own lowest is given. A lower form may exist.", "crystal": "The bulk crystal is ScF₃ in the space group Pm-3m, relaxed in r²SCAN+rVV10, with a 5×5×5 mesh of k-points."}, "known_errors": ["This sort missed our check against the temperatures at which chlorosilanes and TiCl₄ begin to etch fluoride powders, which tests only an order. Over 17 cases, the energy of an atom's whole removal from one flat face in r²SCAN+rVV10 put 28 of 38 like pairs (74%) in the measured order, where the mark was 75% and chance gives 50%. Those cases rest on seven slabs, and no other ligand or sort of surface was tested.", "A search with twice the effort and another seed led DFT to a form of one of the changed surfaces over 0.1 eV lower in 11 of 46 repeated cases (by up to 1.33 eV). Those repeats were made without any deeper search. On halides, slabs with 1.5 to 2.1 times the atoms changed 12 cases' energies by 0.076 eV on average (2.1% of their mean size), and by at most 0.22. VASP, on the same structures and where it found the same total moments, changed 26 cases' energies by 0.035 eV on average (1.3% of their mean size), and by at most 0.18. A finer k-mesh changed 24 cases' energies by 0.007 eV on average (0.2% of their mean size), and by at most 0.08.", "With two or more ligands on the atom, one search alone can miss a far lower form. ", "Molecules and crystals passed our check of the changes between like cases, against measured or tabulated enthalpies, which include the vibrations that these energies lack. r²SCAN+rVV10's mean errors, with their shares of the enthalpies' mean size, were 0.17 eV (5%) for 19 sublimations of halides, 0.10 eV (9%) for 13 gaseous dimers and adducts, 0.31 eV (33%) for 9 gas reactions that each exchange two to four F for Cl (half of it from InF₃ alone) and 0.33 eV (35%) for 4 reactions that form gaseous acetylacetonates. In the first two groups its values mostly lie above the enthalpies. On r²SCAN+rVV10's structures the four shares were 4, 8, 50 and 52% in HSE06-D3(BJ); 11, 10, 39 and 46% in rev-vdW-DF2; 43, 42, 41 and 53% in RPBE; 4, 5, 35 and 24% in ωB97M-V.", "Energies are electronic ones, extrapolated to no smearing, with no zero-point, thermal or entropy terms and no spin–orbit coupling. They hold for this slab and coverage, and the slab's size wasn't varied for this case.", "These are differences between minima. No barrier was calculated, nor any decomposition of the ligands, and each gas is the one written molecule, though some would condense or form larger ones."], "doubts": ["Some of these results are doubtful; see the notes after them."], "values": [{"quantity": "energy to take up the last ligand from its acid", "definition": "[the surface with 2 acac on its Sc atom and 2 F fewer] + Hacac → [the surface with 3 acac on its Sc atom and 3 F fewer] + HF", "eV": {"r²SCAN+rVV10": 1.13, "HSE06-D3(BJ)": 1.21, "rev-vdW-DF2": 1.13, "RPBE": 1.92, "ωB97M-V": 1.06}, "agreement": "The 4 methods with dispersion agree on the sign, and span 0.15 eV, or 13% of r²SCAN+rVV10's value. RPBE, without dispersion, has the same sign as r²SCAN+rVV10."}, {"quantity": "energy for the atom to leave with its ligands", "definition": "[the surface with 3 acac on its Sc atom and 3 F fewer] → [the surface without its Sc atom and 3 F] + Sc(acac)₃", "eV": {"r²SCAN+rVV10": 3.44, "HSE06-D3(BJ)": 3.55, "rev-vdW-DF2": 2.99, "RPBE": 0.51, "ωB97M-V": 3.51}, "agreement": "The 4 methods with dispersion agree on the sign, and span 0.56 eV, or 16% of r²SCAN+rVV10's value. RPBE, without dispersion, has the same sign as r²SCAN+rVV10."}, {"quantity": "energy for the atom to leave as its plain halide", "definition": "[the starting surface] → [the surface without its Sc atom and 3 F] + ScF₃", "eV": {"r²SCAN+rVV10": 5.04, "HSE06-D3(BJ)": 5.53, "rev-vdW-DF2": 4.78, "RPBE": 4.57, "ωB97M-V": 5.09}, "agreement": "The 4 methods with dispersion agree on the sign, and span 0.75 eV, or 15% of r²SCAN+rVV10's value. RPBE, without dispersion, has the same sign as r²SCAN+rVV10."}, {"quantity": "energy of the whole removal from this site", "definition": "[the starting surface] + 3 Hacac → [the surface without its Sc atom and 3 F] + Sc(acac)₃ + 3 HF", "eV": {"r²SCAN+rVV10": 3.76, "HSE06-D3(BJ)": 4.2, "rev-vdW-DF2": 3.8, "RPBE": 4.18, "ωB97M-V": 3.58}, "agreement": "The 4 methods with dispersion agree on the sign, and span 0.62 eV, or 16% of r²SCAN+rVV10's value. RPBE, without dispersion, has the same sign as r²SCAN+rVV10."}, {"quantity": "energy of the vacancy's healing", "definition": "[the surface without its Sc atom and 3 F] → [the surface without its Sc atom and 3 F, with its other metal atoms free to change sites]", "eV": {"r²SCAN+rVV10": -0.47, "HSE06-D3(BJ)": -0.46, "rev-vdW-DF2": -0.44, "ωB97M-V": -0.5}}, {"quantity": "energy of the whole removal from the bulk crystal", "definition": "[one Sc atom's share of the bulk crystal] + 3 Hacac → Sc(acac)₃ + 3 HF", "eV": {"r²SCAN+rVV10": 2.48, "HSE06-D3(BJ)": 2.37, "rev-vdW-DF2": 2.29, "RPBE": 2.09, "ωB97M-V": 2.28}, "agreement": "The 4 methods with dispersion agree on the sign, and span 0.20 eV, or 8% of r²SCAN+rVV10's value. RPBE, without dispersion, has the same sign as r²SCAN+rVV10."}, {"quantity": "energy to take up the last ligand from another reagent", "definition": "[the surface with 2 acac on its Sc atom and 2 F fewer] + Sn(acac)₂ → [the surface with 3 acac on its Sc atom and 3 F fewer] + SnF(acac)", "eV": {"r²SCAN+rVV10": 0.9, "HSE06-D3(BJ)": 0.99, "rev-vdW-DF2": 0.87, "ωB97M-V": 0.91}}, {"quantity": "energy of the whole removal from this site by that reagent", "definition": "[the starting surface] + 3 Sn(acac)₂ → [the surface without its Sc atom and 3 F] + Sc(acac)₃ + 3 SnF(acac)", "eV": {"r²SCAN+rVV10": 3.07, "HSE06-D3(BJ)": 3.51, "rev-vdW-DF2": 3.02, "RPBE": 2.48, "ωB97M-V": 3.14}, "agreement": "The 4 methods with dispersion agree on the sign, and span 0.49 eV, or 16% of r²SCAN+rVV10's value. RPBE, without dispersion, has the same sign as r²SCAN+rVV10."}], "notes": ["In the search for the surface with 2 acac on its Sc atom and 2 F fewer, the learned potential met a form 0.88 eV below the given one, in which a ligand was no longer bonded to the reacting atom, and which DFT didn't calculate. That form was passed over, so the state may be metastable.", "In the search for the surface with 3 acac on its Sc atom and 3 F fewer, the learned potential met a form 2.72 eV below its own lowest, in which a ligand was no longer bonded to the reacting atom, and which DFT didn't calculate (DFT met a form 0.19 eV lower in which a ligand was no longer bonded to the reacting atom). That form was passed over, so the state may be metastable.", "With 3 acac, the Sc atom has moved 3.4 Å from its site, and is already partly removed.", "The energies of leaving and removal are to the vacancy at the atom's own site. Adding the energy of healing gives them once its neighbours have moved. The healed form includes a wider rearrangement of the slab."], "states": {"about": "All of these are r²SCAN+rVV10's, unless a key names another method. An atom's number is its place in the cell, and a bonded neighbour is any atom within about 1.3 times the sum of the covalent radii. A slab's gap and edges are those of the whole thin slab at its k-points, surface states and underside included, so they aren't the material's own. Where a molecule has no bound empty level, its LUMO is a state of its box. The dipole is the whole cell's, and is positive where its positive end is on top. Numbers differ from state to state. Positions are those of the reacting atom, its ligands and their bonded neighbours, or of the atoms around a vacancy, with the vacuum along +z.", "each": [{"state": "the starting surface", "formula": "Sc₃₀F₉₀", "bonded_neighbours_Å": {"Sc23": "F70 1.92, F97 1.98, F98 1.99, F99 1.99, F92 1.99"}, "bonds_that_tie_it_to_the_surface_Å": {"Sc23": [1.92, 1.98, 1.99, 1.99, 1.99]}, "bader_charges_e": {"Sc23": 2.27}, "gap_eV": {"r²SCAN+rVV10": 5.96, "HSE06-D3(BJ)": 7.66}, "band_edges_from_the_vacuum_eV": {"r²SCAN+rVV10": {"highest_filled": -10.08, "lowest_empty": -4.12}, "HSE06-D3(BJ)": {"highest_filled": -11.18, "lowest_empty": -3.52}}, "dipole_e_Å": 0.01, "positions_Å": "Sc23 8.91 1.27 15.91; F70 8.82 1.41 13.99; F92 10.78 0.63 16.08; F97 9.55 3.12 16.28; F98 7.06 1.87 16.30; F99 8.31 -0.61 16.11"}, {"state": "the surface with 2 acac on its Sc atom and 2 F fewer", "formula": "Sc₃₀C₁₀H₁₄O₄F₈₈", "other_starts_relaxed_by_dft_lie_higher_by_eV": [0.33, 0.42, 0.5], "bonded_neighbours_Å": {"Sc23": "F70 2.01, F97 2.01, F98 2.02, F92 2.04, O125 2.05, O139 2.29"}, "bonds_that_tie_it_to_the_surface_Å": {"Sc23": [2.01, 2.01, 2.02, 2.04]}, "ligands'_bonds_to_metal_atoms_Å": ["acac: O119–Sc30 1.98, O125–Sc23 2.05", "acac: O133–Sc25 2.10, C136–Sc26 2.67, O139–Sc23 2.29, O139–Sc26 2.53"], "rise_from_its_starting_place_Å": 0.13, "bader_charges_e": {"Sc23": 2.26, "O119": -1.26, "O125": -1.26, "O133": -1.26, "O139": -1.26, "sum over the ligands": -1.29}, "gap_eV": {"r²SCAN+rVV10": 3.08, "HSE06-D3(BJ)": 3.9}, "dipole_e_Å": 1.67}, {"state": "the surface with 3 acac on its Sc atom and 3 F fewer", "formula": "Sc₃₀C₁₅H₂₁O₆F₈₇", "other_starts_relaxed_by_dft_lie_higher_by_eV": [0.01, 0.03, 0.77, 0.85, 1.0], "bonded_neighbours_Å": {"Sc23": "O152 2.06, O124 2.13, O138 2.18, O118 2.20, O146 2.36, F91 2.11, F112 2.30, F109 2.31"}, "bonds_that_tie_it_to_the_surface_Å": {"Sc23": [2.11, 2.3, 2.31]}, "ligands'_bonds_to_metal_atoms_Å": ["acac: O118–Sc23 2.20, O118–Sc30 2.13, O124–Sc23 2.13", "acac: O132–Sc24 2.07, O138–Sc23 2.18, O138–Sc24 2.14", "acac: O146–Sc21 2.16, O146–Sc23 2.36, O152–Sc23 2.06"], "rise_from_its_starting_place_Å": 1.62, "bader_charges_e": {"Sc23": 2.19, "O118": -1.28, "O124": -1.22, "O132": -1.24, "O138": -1.28, "O146": -1.27, "O152": -1.25, "sum over the ligands": -1.92}, "gap_eV": {"r²SCAN+rVV10": 3.47, "HSE06-D3(BJ)": 4.34}, "band_edges_from_the_vacuum_eV": {"r²SCAN+rVV10": {"highest_filled": -5.98, "lowest_empty": -2.51}, "HSE06-D3(BJ)": {"highest_filled": -6.46, "lowest_empty": -2.12}}, "dipole_e_Å": 1.89, "positions_Å": "Sc21 11.42 -4.12 15.97; Sc23 10.26 -1.42 17.52; Sc24 7.39 -3.07 16.24; Sc30 12.68 -0.07 16.13; F91 10.70 0.03 16.06; F109 9.49 -3.20 16.27; F112 11.88 -2.08 16.04; O118 12.22 -0.65 18.13; C119 12.56 0.04 19.20; C120 13.99 -0.07 19.59; C121 11.67 0.84 19.87; C122 10.35 1.09 19.41; C123 9.57 2.22 19.99; O124 9.81 0.43 18.49; H125 14.63 0.32 18.78; H126 14.27 -1.12 19.68; H127 14.21 0.47 20.51; H128 12.03 1.40 20.72; H129 8.51 1.96 20.02; H130 9.68 3.09 19.33; H131 9.92 2.50 20.98; O132 6.86 -2.99 18.24; C133 6.45 -1.98 18.90; C134 5.71 -2.26 20.16; C135 6.61 -0.65 18.45; C136 7.42 -0.28 17.40; C137 7.45 1.08 16.83; O138 8.21 -1.17 16.82; H139 4.66 -2.38 19.88; H140 5.78 -1.43 20.87; H141 6.06 -3.19 20.60; H142 6.03 0.12 18.95; H143 6.94 1.04 15.86; H144 8.48 1.40 16.62; H145 6.95 1.81 17.46; O146 11.27 -3.50 18.03; C147 11.38 -4.16 19.13; C148 12.08 -5.46 19.09; C149 10.83 -3.69 20.33; C150 9.92 -2.64 20.39; C151 9.27 -2.27 21.69; O152 9.56 -1.95 19.38; H153 12.27 -5.84 20.09; H154 13.03 -5.38 18.55; H155 11.44 -6.19 18.58; H156 11.02 -4.26 21.22; H157 9.61 -2.90 22.52; H158 8.19 -2.34 21.59; H159 9.51 -1.23 21.91"}, {"state": "Hacac", "formula": "C₅H₈O₂", "bonded_neighbours_Å": {"H1": "O8 1.03"}, "bader_charges_e": {"H1": 0.65, "O8": -1.2}}, {"state": "HF", "formula": "HF", "bonded_neighbours_Å": {"H1": "F2 0.92"}, "bader_charges_e": {"H1": 0.72, "F2": -0.72}}, {"state": "the surface without its Sc atom and 3 F", "formula": "Sc₂₉F₈₇", "other_starts_relaxed_by_dft_lie_higher_by_eV": [0.4, 0.5, 0.62, 0.79], "bonded_neighbours_Å": {"Sc13": "F39 1.91, F69 2.00, F68 2.00, F70 2.00, F61 2.01", "Sc25": "F100 1.99, F109 2.03, F77 2.04, F90 2.04, F99 2.08, F101 2.21", "Sc23": "F97 2.00, F108 2.01, F95 2.02, F71 2.03, F92 2.11, F96 2.16", "Sc24": "F74 1.98, F98 2.00, F94 2.00, F108 2.13, F97 2.13, F99 2.14", "Sc28": "F86 2.00, F105 2.01, F106 2.03, F89 2.04, F109 2.11, F100 2.14", "F95": "Sc23 2.02, Sc22 2.11", "F90": "Sc25 2.04, Sc29 2.09"}, "gap_eV": {"r²SCAN+rVV10": 5.6, "HSE06-D3(BJ)": 7.32}, "dipole_e_Å": 0.18, "positions_Å": "Sc13 8.92 1.25 11.89; Sc23 7.74 -3.77 15.88; Sc24 6.18 -6.68 15.83; Sc25 3.96 2.60 15.89; Sc28 1.01 4.07 15.81; F90 2.55 1.25 15.30; F95 9.05 -5.18 15.27"}, {"state": "Sc(acac)₃", "formula": "ScC₁₅H₂₁O₆", "bonded_neighbours_Å": {"Sc1": "O22 2.09, O36 2.09, O8 2.09, O16 2.09, O30 2.09, O2 2.09"}, "bader_charges_e": {"Sc1": 2.18, "O2": -1.25, "O8": -1.25, "O16": -1.25, "O22": -1.25, "O30": -1.25, "O36": -1.25}, "homo_lumo_gap_eV": {"r²SCAN+rVV10": 3.45, "HSE06-D3(BJ)": 4.29}, "positions_Å": "Sc1 10.48 11.32 11.31; O2 11.36 11.69 13.17; C3 11.29 12.66 14.00; C4 12.12 12.52 15.24; C5 10.50 13.80 13.81; C6 9.71 14.00 12.67; C7 8.89 15.26 12.55; O8 9.62 13.19 11.70; H9 11.83 11.60 15.76; H10 12.01 13.37 15.91; H11 13.17 12.40 14.96; H12 10.51 14.56 14.57; H13 9.17 15.78 11.64; H14 9.01 15.92 13.41; H15 7.84 14.98 12.44; O16 9.72 11.31 9.37; C17 10.20 11.63 8.24; C18 9.28 11.47 7.07; C19 11.50 12.10 8.05; C20 12.42 12.29 9.09; C21 13.80 12.80 8.79; O22 12.16 12.05 10.31; H23 8.39 12.08 7.23; H24 8.94 10.43 7.02; H25 9.74 11.74 6.12; H26 11.81 12.34 7.04; H27 13.95 12.99 7.73; H28 14.53 12.07 9.14; H29 13.97 13.72 9.35; O30 11.24 9.38 11.28; C31 10.75 8.25 11.60; C32 11.66 7.07 11.43; C33 9.45 8.06 12.09; C34 8.55 9.11 12.29; C35 7.17 8.82 12.81; O36 8.80 10.33 12.05; H37 12.56 7.22 12.02; H38 11.19 6.13 11.71; H39 11.98 7.01 10.38; H40 9.14 7.06 12.33; H41 7.01 7.76 13.01; H42 7.01 9.38 13.73; H43 6.43 9.18 12.09"}, {"state": "ScF₃", "formula": "ScF₃", "bonded_neighbours_Å": {"Sc1": "F3 1.84, F4 1.84, F2 1.84"}, "bader_charges_e": {"Sc1": 2.16, "F4": -0.72}}, {"state": "the surface without its Sc atom and 3 F, with its other metal atoms free to change sites", "formula": "Sc₂₉F₈₇", "other_starts_relaxed_by_dft_lie_higher_by_eV": [0.77, 0.79, 0.99, 1.0, 1.0, 1.1, 1.26], "bonded_neighbours_Å": {"Sc29": "F69 1.92, F96 1.96, F97 2.02, F91 2.02, F95 2.12", "F95": "Sc22 2.11, Sc29 2.12", "F69": "Sc29 1.92, Sc13 2.10", "F97": "Sc29 2.02, Sc23 2.17", "F96": "Sc29 1.96, Sc25 2.12", "F91": "Sc29 2.02, Sc26 2.12", "Sc26": "F81 1.95, F103 2.03, F104 2.04, F98 2.08, F109 2.09, F91 2.12", "Sc21": "F63 1.96, F105 2.04, F93 2.07, F107 2.10, F108 2.10, F92 2.10"}, "gap_eV": {"r²SCAN+rVV10": 5.53, "HSE06-D3(BJ)": 7.13}, "dipole_e_Å": 1.14}, {"state": "Sn(acac)₂", "formula": "SnC₁₀H₁₄O₄", "bonded_neighbours_Å": {"Sn1": "O8 2.15, O22 2.15, O2 2.26, O16 2.26"}, "bader_charges_e": {"Sn1": 1.45, "O22": -1.25}}, {"state": "SnF(acac)", "formula": "SnC₅H₇O₂F", "bonded_neighbours_Å": {"Sn1": "F2 1.96, O9 2.13, O3 2.13"}, "bader_charges_e": {"Sn1": 1.44, "F2": -0.76, "O9": -1.25}}]}, "notes_on_the_results": {"doubts": ["In the surface without its Sc atom and 3 F, 3 atoms that lay over 6 Å from the site have moved by over 0.9 Å, so its energy includes a wider rearrangement, and may depend on the cell.", "Against the bulk crystal the vacancy costs 1.28 eV in r²SCAN+rVV10 but 1.83 in HSE06-D3(BJ), so its form may be peculiar to the former."]}, "run_times": ["r²SCAN+rVV10 relaxation in our DFT code, with the learned potential PET-MAD choosing the steps, 26 runs (116 to 159 atoms): 44 to 434 s each on 16 vCPUs (AMD EPYC, AMD EPYC 9755, Intel Xeon).", "r²SCAN+rVV10 single point in our DFT code, with a search for lower electronic states, 26 runs (116 to 159 atoms): 87 to 596 s each on 16 vCPUs (AMD EPYC, AMD EPYC 9755, Intel Xeon).", "search for low forms with the learned potential PET-MAD and D3(BJ), 8 runs (116 to 159 atoms): 1,313 to 10,409 s each on 16 vCPUs (AMD EPYC, Intel Xeon).", "search for low forms with the learned potential PET-MAD and D3(BJ), 3 runs (116 to 120 atoms): 1,536 to 3,007 s each on 32 vCPUs (AMD EPYC).", "rev-vdW-DF2 single point in our DFT code, with a search for lower electronic states, 5 runs (116 to 159 atoms): 55 to 173 s each on 16 vCPUs (AMD EPYC, AMD EPYC 9755).", "RPBE single point in our DFT code, with a search for lower electronic states, 5 runs (116 to 159 atoms): 38 to 149 s each on 16 vCPUs (AMD EPYC, AMD EPYC 9755).", "HSE06-D3(BJ) single point in our DFT code, with a search for lower electronic states, 5 runs (116 to 159 atoms): 18 to 25 s each on one H100.", "ωB97M-V single point in our DFT code, with a search for lower electronic states (120 atoms): 54 s on one H200.", "ωB97M-V single point in our DFT code, with a search for lower electronic states, 4 runs (116 to 159 atoms): 52 to 65 s each on one H100.", "search for a molecule's low forms with the learned potential OrbMol-v2, 6 runs (2 to 43 atoms): 13 to 932 s each on 8 vCPUs (AMD EPYC).", "r²SCAN+rVV10 relaxation of a molecule in our DFT code, with the learned potential OrbMol-v2 choosing the steps, 6 runs (2 to 43 atoms): 12 to 823 s each on 16 vCPUs (AMD EPYC).", "r²SCAN+rVV10 single point of a molecule in our DFT code, with a search for lower electronic states, 4 runs (2 to 16 atoms): 32 to 53 s each on 8 vCPUs (AMD EPYC).", "rev-vdW-DF2 single point of a molecule in our DFT code, with a search for lower electronic states, 4 runs (2 to 16 atoms): 18 to 34 s each on 8 vCPUs (AMD EPYC).", "RPBE single point of a molecule in our DFT code, with a search for lower electronic states, 4 runs (2 to 16 atoms): 9 to 20 s each on 8 vCPUs (AMD EPYC).", "HSE06-D3(BJ) single point of a molecule in our DFT code, with a search for lower electronic states, 3 runs (15 to 29 atoms): 13 to 19 s each on one H200.", "ωB97M-V single point of a molecule in our DFT code, with a search for lower electronic states, 3 runs (15 to 29 atoms): 21 to 29 s each on one H200.", "HSE06-D3(BJ) single point of a molecule in our DFT code, with a search for lower electronic states, 2 runs (2 to 4 atoms): 19 to 24 s each on 8 vCPUs (AMD EPYC).", "ωB97M-V single point of a molecule in our DFT code, with a search for lower electronic states, 2 runs (2 to 4 atoms): 60 to 66 s each on 8 vCPUs (AMD EPYC).", "r²SCAN+rVV10 single point of a molecule in our DFT code, with a search for lower electronic states, 2 runs (29 to 43 atoms): 47 to 109 s each on 16 vCPUs (AMD EPYC).", "rev-vdW-DF2 single point of a molecule in our DFT code, with a search for lower electronic states, 2 runs (29 to 43 atoms): 32 to 63 s each on 16 vCPUs (AMD EPYC).", "RPBE single point of a molecule in our DFT code, with a search for lower electronic states, 2 runs (29 to 43 atoms): 17 to 25 s each on 16 vCPUs (AMD EPYC).", "HSE06-D3(BJ) single point of a molecule in our DFT code, with a search for lower electronic states (43 atoms): 17 s on one H100.", "ωB97M-V single point of a molecule in our DFT code, with a search for lower electronic states (43 atoms): 60 s on one H100.", "r²SCAN+rVV10 single point of the bulk crystal in our DFT code, with a search for lower electronic states (4 atoms): 5 s on 16 vCPUs (AMD EPYC).", "rev-vdW-DF2 single point of the bulk crystal in our DFT code, with a search for lower electronic states (4 atoms): 4 s on 16 vCPUs (AMD EPYC).", "RPBE single point of the bulk crystal in our DFT code, with a search for lower electronic states (4 atoms): 5 s on 16 vCPUs (AMD EPYC).", "HSE06-D3(BJ) single point of the bulk crystal in our DFT code, with a search for lower electronic states (4 atoms): 13 s on one H200.", "ωB97M-V single point of the bulk crystal in our DFT code, with a search for lower electronic states (4 atoms): 16 s on one H200."]}